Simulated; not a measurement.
{"formula": "Sr2MgSi2O7", "space_group": "P-42_1m", "property": "relaxed structure and ground state", "method": {"name": "BLYP", "program": "dft", "in_general": "The crystal is relaxed with density functional theory in a plane-wave PAW code, using BLYP, a GGA functional, with spin. DFT starts from a learned potential's guess (PET-MAD or PET-OMat) where that lies near the starting structure, and from the starting structure too where the guess goes far. A few collinear magnetic orders are tried wherever a moment survives, and the relaxation keeps the starting symmetry unless such an order lowers it. All this is at 0 K, for perfectly ordered crystals, without zero-point energy, spin–orbit coupling, a Hubbard U or long-range dispersion forces."}, "structure": {"cell": {"a": 8.142, "c": 5.274}, "sites": [["Sr", "4e", 0.1668, 0.6668, 0.4924], ["Mg", "2a", 0, 0, 0], ["Si", "4e", 0.3616, 0.8616, 0.0554], ["O", "2c", 0, 0.5, 0.8364], ["O", "4e", 0.3602, 0.8602, 0.7481], ["O", "8f", 0.0799, 0.1903, 0.8051]], "relaxed_in": "BLYP", "starting_structure": "a measured one from the Crystallography Open Database", "before_relaxation": {"space_group": "P-42_1m", "cell": {"a": 8.011, "c": 5.164}, "sites": [["Sr", "4e", 0.1659, 0.6659, 0.4926], ["Mg", "2a", 0, 0, 0], ["Si", "4e", 0.3647, 0.8647, 0.0542], ["O", "2c", 0, 0.5, 0.842], ["O", "4e", 0.3616, 0.8616, 0.7494], ["O", "8f", 0.0788, 0.1947, 0.8111]]}}, "values": {"volume_Å3_per_atom": 14.57, "density_g_per_cm3": 3.49, "formation_energy_eV_per_atom": -3.119, "band_gap_eV": 4.53, "least_direct_gap_eV": 4.8, "magnetic_order": "none"}, "measured": ["Measured at 293 K: a = 8.011 Å and c = 5.164 Å (Endo et al., Inorganic Chemistry, 2010; COD 4317123). The relaxed volume is 5.5% larger. In the measured cell, the relaxed fractional coordinates put every atom within 0.05 Å of its measured place."], "notes_on_the_results": {"notes": ["Relaxed Sr₂MgSi₂O₇: space group P-42_1m, 24 atoms in the primitive cell, 14.57 Å³ per atom, 3.49 g/cm³", "Neighbours: Sr has 8 O at 2.60 to 2.85 Å. Mg has 4 O at 1.97 Å [MgO₄ tetrahedron, angles 106 to 117°]. Si has 4 O (1 at 1.62, 2 at 1.65 and 1 at 1.69 Å) [SiO₄ tetrahedron, angles 103 to 116°]. O1 has 2 Si at 1.69 Å (141° apart) and 2 Sr at 2.64 Å. O2 has 1 Si at 1.62 Å and 3 Sr (1 at 2.60 and 2 at 2.81 Å). O3 has 1 Si at 1.65 Å, 1 Mg at 1.97 Å and 2 Sr at 2.60 and 2.85 Å. The shortest Mg–Si distance is 3.17 Å, Si–Si 3.19 Å, Sr–Si 3.22 Å, Sr–Sr 3.84 Å and Sr–Mg 3.99 Å.", "Formation energy: −3.119 eV per atom, from fcc Sr (space group Fm-3m), hcp Mg (space group P6_3/mmc), Si (space group Fd-3m) and O₂ molecules.", "Magnetism: no moments survive from a start with parallel spins.", "Band gap (BLYP): 4.53 eV, indirect, from Z to Γ. The least direct gap is 4.80 eV, at Γ."]}, "run_times": {"this_calculation": ["BLYP single point, 2 runs (24 atoms): 20 s (175 k-points) and 39 s (24 k-points, spin-polarised) on 4 vCPUs (AMD EPYC).", "BLYP relaxation (24 atoms, 24 k-points, 7 steps): 11 s on 4 vCPUs (AMD EPYC).", "BLYP single point with band energies, 2 runs (24 atoms, 24 k-points): 27 s (bands at 6 k-points) and 57 s (bands at 39 k-points) on 4 vCPUs (AMD EPYC).", "Together these used 10 vCPU-minutes."]}}